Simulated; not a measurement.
{"subject": "A step of wet etching: the Al–N bond of Al(OH)₂(H₂O)–NH₂, attacked in water by H₃O⁺ (hydrolysis), with 3 further water molecules", "context": "The cluster is a free molecule that stands for one site of AlN, with no lattice to hold it. A metal starts with at most four neighbours here, fewer than it has in many solids, and so may react far more easily than its film. Its levels include its uptake of water, which is taken to be fast, so they aren't like for like with a nonmetal's. It can take up only the case's own few waters, which it shares with any second metal, so it may still have too few. The etchant is met in acid baths. Clusters and etchants are crossed systematically, so this needn't be a workable etch, and one step's rate isn't a film's etch rate.", "cluster_smiles": "[OH][Al:1]([OH])(<-[OH2])[NH2:2]", "etchant_smiles": "[OH3+:3]", "numbered_atoms": "1 is the centre, 2 leaves it, and 3 or an atom like it attacks. Protons on N, O, S and halogens are free to move, so the names are of the starting forms.", "total_charge": 1, "method": {"search": "A learned potential (OrbMol-v2), with a correction for the solvent that we fitted to DFT, searched at random for the complexes, intermediates and saddles, with protons passing directly or by way of the other molecules. It kept only paths on which the named etchant breaks the named bond, though a water may bind the centre too, and which leave the cluster's other bonds whole. So an attack by another of the molecules, on another bond or on a capping group may be faster. Most of that search ran on a quicker network that we taught to copy the potential, which then refined the lowest. A second search tried more of the waters on each metal, and other ways of sharing them and their protons, at the minima and saddles of the likelier paths, and a third did so again at those that then seemed to decide the barrier. DFT converged those that seemed clearly lower, and ωB97M-V chose among them. B3LYP-D4 binds each of a metal's ligands about 10 kJ/mol more weakly than ωB97M-V. That, and its liking for H₃O⁺, were then allowed for in choosing those forms, the paths and the side wells. All structures are closed shells, so no path by way of radicals, or of the solid's own electrons and holes, was searched.", "structures_and_vibrations": "B3LYP-D4 in PySCF, in a C-PCM continuum of water with SMD's radii (but at least 2 Å for metals), then converged the lowest candidates, followed each saddle downhill to both its ends by relaxations in short steps, and gave the vibrations, by differences of its forces. Its basis is def2-SVP on H to F, and def2-TZVP on heavier atoms without the main groups' f functions, with diffuse functions on N, chalcogens and halogens. Every structure, vibration and energy here is from DFT or beyond. ", "energies": "Final energies are single points by PySCF, in the def2-TZVPD basis with density fitting, in SMD's continuum of water at 25 °C, with SMD18's radii for Br and I and at least 2 Å for each metal. Elements past Kr have def2's scalar-relativistic core potentials, and there is no other relativity, no spin–orbit coupling and no counterpoise correction. The second continuum is C-PCM, with 1.2 times the van der Waals radii (1.32 Å for H, and at least 2.4 Å for metals) and no surface tensions. The values in a vacuum are on the same structures. There most ions with two or more negative charges don't bind their last electrons, which only the basis holds in. CCSD(T) is a composite estimate of its basis limit in a vacuum, with ωB97M-V's solvation energy added: Hartree–Fock in quadruple zeta, MP2's correlation extrapolated from triple and quadruple zeta (both by PySCF), and Psi4's DLPNO-CCSD(T) less its local MP2 in triple zeta, with its normal cut-offs, but for a tight one on pairs and looser ones on triples. The bases are jun-cc-pV(n+d)Z for H, B to F and Al to Cl, cc-pwCVnZ for the d block, and aug-cc-pwCVnZ less its highest diffuse shell for the heavier p block, with core potentials from Cu on. The d block's outer cores and the heavier p block's d shells are correlated, and other cores are frozen. On 14 small reactions of ours, the local approximation was 0.014 eV (0.6% of their mean size) from canonical CCSD(T) on average, and at most 0.04 eV (3%), and bound every complex a little too weakly.", "charges_and_bond_orders": "Charges, Wiberg's bond orders (both in intrinsic atomic orbitals) and frontier levels are ωB97M-V's in SMD. Atoms are numbered by their lines in that point's own structure, and angles are in degrees.", "free_energies": "A free energy adds to each method's energy the zero-point and thermal terms of a rigid rotor and harmonic oscillator, with Grimme's free-rotor entropy for soft modes, at 1 mol/L. Each state is the lowest arrangement that was found for it, with no symmetry number or entropy of conformers, so values are for one bond. Changes of conformer and of hydrogen bonds, the moves of protons away from an intermediate's centre or within the reactants' and products' complexes, and a metal's uptake of water are all taken to be fast.", "barriers_and_rates": "The barrier is the largest rise in free energy along the path, from the separate reactants, their complex, or any intermediate that is reached before that rise's top. B3LYP-D4, with estimated thermal terms, judges which minima off the path are so reached. But where such a minimum seemed deep enough to raise the barrier, and its way in lay within about 30 kJ/mol of that top, ωB97M-V at 25 °C settles it for all methods. Every method's barrier is along the path that is lowest by ωB97M-V, which needn't be its own lowest. Rates are Eyring's, with no tunnelling or recrossing. The continuum is that of pure water at 25 °C at every temperature, which is a rough stand-in for a hot or concentrated bath, and its own entropy is counted in the energy. Bringing molecules together costs a gas's entropy here, so a barrier from the separate reactants probably grows too fast with temperature, by roughly 15 kJ/mol in 100 K, and these rates give no reliable activation energy."}, "known_errors": "These calculations missed their check against measurements, in every method. On 31 measured rates of molecules in water, ωB97M-V's barriers are 13 kJ/mol (17%) off on average, which is over a hundredfold in rate. It orders 49 of 53 clearly different pairs of molecules' rates rightly, but its differences are about as far off as the measured ones are large. Against 19 etch rates of Si, Ge and their compounds, each taken as one site's barrier, it's 27 kJ/mol (30%) off, and orders only 16 of 21 clear pairs rightly, so it doesn't predict selectivities. Its 22 activation energies are 30 kJ/mol (51%) too low on average. No molecule tested an oxidation, fluoride's attack on Si, or any bond of Si or Ge but Si–O, and nothing tested HfO₂, ZrO₂, a low-k film or any III–V compound but AlN. For metals, ωB97M-V's barriers are 15 kJ/mol (29%) too low on average for eight exchanges on dissolved Al and Ga. Against nine etch rates of metals' oxides they are 44 (54%) too low, and order only 8 of 14 clear pairs rightly. Water's own path also runs in such a bath, so a barrier above water's doesn't mean that this etchant slows the step. In our own tests, three new searches in place of the one, with an earlier and less thorough way of following them up, moved 102 barriers by 4 kJ/mol (6%) on average, 13 of them by over 10, and by at most 26. Converging and vibrating the structures again in a triple-zeta basis on every atom moved 21 smaller cases' barriers by 1.2 kJ/mol (1.4%) on average, and by at most 4. The forces leave out the grid's response. Adding it, on a finer grid, moved 34 structures' free energies by 0.3 kJ/mol on average (0.4% of a typical barrier), and by at most 3.", "separate_reactants": {"about": "The zero of every level is the cluster alone at 1 mol/L, and the etchant together with its waters at 1 mol/L, each in the continuum. The cluster's form has NH₃(Al) and OH(Al) in place of the named form's NH₂(Al) and OH₂(Al), since none was found that is clearly lower by ωB97M-V. Its metal has taken up no more water there, so the other levels include any that it then binds.", "cluster": {"centre": "Al2", "centre's_charge": 1.56, "centre's_neighbours": [{"atoms": "Al2–N1", "group": "NH₃, which leaves", "length_ang": 1.962, "bond_order": 0.38, "charge": -0.83, "hydrogen_bonds_accepted": 0}, {"atoms": "Al2–O3", "group": "OH", "length_ang": 1.749, "bond_order": 0.64, "charge": -1.0, "hydrogen_bonds_accepted": 0, "angle_from_the_leaving_atom": 107}, {"atoms": "Al2–O4", "group": "OH", "length_ang": 1.744, "bond_order": 0.64, "charge": -1.0, "hydrogen_bonds_accepted": 0, "angle_from_the_leaving_atom": 100}, {"atoms": "Al2–O5", "group": "OH", "length_ang": 1.749, "bond_order": 0.64, "charge": -1.0, "hydrogen_bonds_accepted": 0, "angle_from_the_leaving_atom": 106}], "highest_filled_eV": -10.86, "lowest_empty_eV": 0.547}, "etchant_with_its_waters": {"molecules": "H₃O⁺ + 3 H₂O", "highest_filled_eV": -12.24, "imaginary_modes_counted_as_real_per_cm": ["30i"]}}, "mechanism": "hydrolysis, in which the metal's uptake of water isn't counted as a step of its own", "lowest_path_found": [{"point": "the reactants' complex", "molecules": "AlH₉NO₄⁺ + 3 H₂O", "free_energy_at_25_C_kJ_per_mol": {"ωB97M-V": -6.7, "PBE0-D3(BJ)": -7.6, "r²SCAN-D4": -13.2, "LC-ωPBE-D3(BJ)": -3.2, "CCSD(T)": -4.9, "ωB97M-V in C-PCM": -15.5}, "energy_without_thermal_terms_by_ωB97M-V_kJ_per_mol": -87.9, "centre": "Al2", "centre's_charge": 1.52, "centre's_neighbours": [{"atoms": "Al2–N5", "group": "NH₃, which leaves", "length_ang": 2.027, "bond_order": 0.36, "charge": -0.81, "hydrogen_bonds_accepted": 0}, {"atoms": "Al2–O1", "group": "OH", "length_ang": 1.757, "bond_order": 0.65, "charge": -0.99, "hydrogen_bonds_accepted": 0, "angle_from_the_leaving_atom": 90}, {"atoms": "Al2–O3", "group": "OH", "length_ang": 1.781, "bond_order": 0.57, "charge": -0.94, "hydrogen_bonds_accepted": 1, "angle_from_the_leaving_atom": 94}, {"atoms": "Al2–O4", "group": "OH₂", "length_ang": 1.893, "bond_order": 0.38, "charge": -0.73, "hydrogen_bonds_accepted": 0, "angle_from_the_leaving_atom": 86}, {"atoms": "Al2–O8", "group": "OH₂", "length_ang": 1.97, "bond_order": 0.35, "charge": -0.72, "hydrogen_bonds_accepted": 0, "angle_from_the_leaving_atom": 171}]}, {"point": "saddle 1", "what": "Between the two ends of its descents, Al2–N5 breaks and H23 moves from O9 to N5.", "unstable_mode_per_cm": "207i", "that_mode_mostly_changes": ["N5–H23", "Al2–N5"], "free_energy_at_25_C_kJ_per_mol": {"ωB97M-V": 31.7, "PBE0-D3(BJ)": 29.5, "r²SCAN-D4": 25.7, "LC-ωPBE-D3(BJ)": 37.6, "CCSD(T)": 35.6, "ωB97M-V in C-PCM": 22.3}, "energy_without_thermal_terms_by_ωB97M-V_kJ_per_mol": -36.3, "centre": "Al2", "centre's_charge": 1.57, "centre's_neighbours": [{"atoms": "Al2–N5", "group": "NH₃, which leaves", "length_ang": 2.875, "bond_order": 0.12, "charge": -0.84, "hydrogen_bonds_accepted": 1}, {"atoms": "Al2–O1", "group": "OH₂", "length_ang": 1.838, "bond_order": 0.43, "charge": -0.73, "hydrogen_bonds_accepted": 0, "angle_from_the_leaving_atom": 170}, {"atoms": "Al2–O3", "group": "OH", "length_ang": 1.726, "bond_order": 0.68, "charge": -0.98, "hydrogen_bonds_accepted": 0, "angle_from_the_leaving_atom": 83}, {"atoms": "Al2–O4", "group": "OH", "length_ang": 1.743, "bond_order": 0.62, "charge": -0.94, "hydrogen_bonds_accepted": 1, "angle_from_the_leaving_atom": 85}, {"atoms": "Al2–O9", "group": "OH₂", "length_ang": 1.843, "bond_order": 0.41, "charge": -0.75, "hydrogen_bonds_accepted": 0, "angle_from_the_leaving_atom": 69}], "other_changing_bonds": [{"atoms": "N5–H23", "length_ang": 2.039, "bond_order": 0.05}]}, {"point": "the products' complex", "molecules": "AlH₅O₄ + NH₄⁺ + 3 H₂O", "free_energy_at_25_C_kJ_per_mol": {"ωB97M-V": -24.8, "PBE0-D3(BJ)": -30.9, "r²SCAN-D4": -33.5, "LC-ωPBE-D3(BJ)": -21.5, "CCSD(T)": -24.1, "ωB97M-V in C-PCM": -43.7}, "energy_without_thermal_terms_by_ωB97M-V_kJ_per_mol": -94.6, "centre": "Al2", "centre's_charge": 1.57, "centre's_neighbours": [{"atoms": "Al2–N5", "group": "NH₄, which leaves", "length_ang": 3.788, "bond_order": 0, "charge": -0.61, "hydrogen_bonds_accepted": 0}, {"atoms": "Al2–O1", "group": "OH", "length_ang": 1.755, "bond_order": 0.6, "charge": -0.94, "hydrogen_bonds_accepted": 1}, {"atoms": "Al2–O3", "group": "OH", "length_ang": 1.749, "bond_order": 0.64, "charge": -0.95, "hydrogen_bonds_accepted": 1}, {"atoms": "Al2–O4", "group": "OH₂", "length_ang": 1.845, "bond_order": 0.42, "charge": -0.76, "hydrogen_bonds_accepted": 0}, {"atoms": "Al2–O8", "group": "OH", "length_ang": 1.753, "bond_order": 0.6, "charge": -0.94, "hydrogen_bonds_accepted": 1}]}], "barrier": {"at_25_C_kJ_per_mol": {"ωB97M-V": 38.4, "PBE0-D3(BJ)": 37.1, "r²SCAN-D4": 38.9, "LC-ωPBE-D3(BJ)": 40.9, "CCSD(T)": 40.5, "ωB97M-V in C-PCM": 37.8}, "range_over_the_methods_kJ_per_mol": 3.8, "that_range_as_percent_of_ωB97M-V's_barrier": 10, "by_ωB97M-V_it_runs": "from the reactants' complex to saddle 1", "its_parts_by_ωB97M-V_kJ_per_mol": {"energy_in_a_vacuum": 27.9, "the_continuum": 23.7, "zero_point_energy": -10.4, "thermal_enthalpy": 1.4, "minus_T_times_entropy": -4.2}, "the_same_rise_by_the_structures'_B3LYP-D4_kJ_per_mol": 37.2}, "rates": [{"celsius": 25, "barrier_by_ωB97M-V_kJ_per_mol": 38.4, "log10_of_the_rate_per_second_with_1_mol_per_L_of_etchant": {"ωB97M-V": 6.1, "PBE0-D3(BJ)": 6.3, "r²SCAN-D4": 6.0, "LC-ωPBE-D3(BJ)": 5.6, "CCSD(T)": 5.7, "ωB97M-V in C-PCM": 6.2}}, {"celsius": 80, "barrier_by_ωB97M-V_kJ_per_mol": 43.0, "log10_of_the_rate_per_second_with_1_mol_per_L_of_etchant": {"ωB97M-V": 6.5, "PBE0-D3(BJ)": 6.8, "r²SCAN-D4": 7.2, "LC-ωPBE-D3(BJ)": 5.6, "CCSD(T)": 5.9, "ωB97M-V in C-PCM": 7.4}}, {"celsius": 160, "barrier_by_ωB97M-V_kJ_per_mol": 59.4, "log10_of_the_rate_per_second_with_1_mol_per_L_of_etchant": {"ωB97M-V": 5.8, "PBE0-D3(BJ)": 6.1, "r²SCAN-D4": 6.5, "LC-ωPBE-D3(BJ)": 5.1, "CCSD(T)": 5.3, "ωB97M-V in C-PCM": 6.9}}], "net_reaction": {"about": "That bond's reaction with the neutral reagent, between separate molecules in the continuum with no explicit water, each at 1 mol/L but for water, which is pure. The form of [NH2][Al]([OH])([OH])<-[OH2] that is used has NH₃(Al) and OH(Al) in place of the named form's NH₂(Al) and OH₂(Al), since none was found that is clearly lower by ωB97M-V. Against eight measured equilibria, ωB97M-V's net reactions are 28 kJ/mol (109%) too favourable for the four in which HF replaces a borate's OH, and 6 (47%) off on average for the rest.", "smiles": "O + [NH2][Al]([OH])([OH])<-[OH2] >> N + [OH][Al]([OH])([OH])<-[OH2]", "free_energy_at_25_C_kJ_per_mol": {"ωB97M-V": 25.0, "PBE0-D3(BJ)": 29.3, "r²SCAN-D4": 26.3, "LC-ωPBE-D3(BJ)": 30.5, "CCSD(T)": 25.6, "ωB97M-V in C-PCM": 25.1}, "energy_without_thermal_terms_by_ωB97M-V_kJ_per_mol": 41.6}, "starts_in_the_search": 11486, "series": ["Al(OH)₂(H₂O) bound to an element of group V, in which what changes is the group that leaves", "M(OH)₂(H₂O)–NH₂, in which what changes is the element M", "Al(OH)₂(H₂O)–NH₂ with each etchant"], "structures_ang": {"the separate cluster": ["N 0.044 1.332 0.649", "Al 0.070 -0.486 -0.088", "O 0.920 -0.395 -1.613", "O 0.984 -1.314 1.146", "O -1.597 -1.011 -0.168", "H -0.471 1.987 0.052", "H -0.399 1.371 1.574", "H 0.423 -0.130 -2.399", "H 1.140 -2.263 1.052", "H 0.987 1.721 0.762", "H -2.101 -0.812 -0.968"], "the reactants' complex": ["O 1.125 2.325 1.703", "Al 0.527 1.083 0.612", "O 1.474 0.315 -0.687", "O -1.245 0.439 0.785", "N -0.255 2.511 -0.596", "O 0.382 -2.786 1.040", "O 0.230 -1.881 -1.525", "O 0.984 -0.371 1.860", "O -2.196 -0.711 -1.298", "H 1.549 2.045 2.524", "H 1.643 0.848 -1.475", "H -1.685 0.024 -0.046", "H -1.445 -0.149 1.532", "H 0.469 3.132 -0.971", "H -0.760 2.136 -1.405", "H -0.916 3.113 -0.096", "H -0.487 -3.083 1.352", "H 0.274 -2.617 0.071", "H 0.661 -2.302 -2.284", "H 0.773 -1.072 -1.289", "H 1.894 -0.383 2.196", "H 0.760 -1.318 1.584", "H -1.371 -1.196 -1.557", "H -2.384 -0.102 -2.029"], "saddle 1": ["O 1.961 -0.520 -0.791", "Al 0.195 -1.027 -0.739", "O 0.182 -2.346 -1.852", "O -0.022 -1.185 0.983", "N -2.659 -1.349 -0.866", "O 2.944 1.033 0.954", "O -0.184 2.615 -0.038", "O 0.530 1.175 2.148", "O -0.598 0.498 -1.405", "H 2.397 0.103 -0.086", "H -0.655 -2.726 -2.146", "H -0.823 -1.607 1.320", "H -2.557 -2.278 -0.450", "H -3.307 -0.841 -0.257", "H -3.150 -1.492 -1.753", "H 2.400 -0.381 -1.646", "H 2.160 1.161 1.549", "H 3.621 0.601 1.497", "H 0.013 2.229 0.853", "H -0.982 3.154 0.078", "H 0.296 1.253 3.085", "H 0.253 0.266 1.847", "H -1.557 0.283 -1.396", "H -0.459 1.382 -0.888"], "the products' complex": ["O -1.676 -0.625 0.064", "Al -0.615 0.015 -1.178", "O -0.761 -0.653 -2.788", "O 1.120 -0.511 -0.831", "N -0.445 2.547 1.634", "O 1.588 -2.018 -2.970", "O 1.821 -0.871 1.634", "O -0.712 1.755 -0.988", "O -0.653 -0.145 2.485", "H -1.952 -1.548 -0.021", "H -1.536 -0.474 -3.336", "H 1.495 -1.167 -1.484", "H 1.439 -0.707 0.115", "H -0.520 1.642 2.147", "H 0.465 2.981 1.823", "H -1.189 3.183 1.936", "H 1.492 -2.978 -2.877", "H 0.680 -1.681 -3.166", "H 2.039 -1.789 1.857", "H 0.960 -0.684 2.088", "H -0.206 2.306 -1.602", "H -0.539 2.336 0.601", "H -1.166 -0.521 3.215", "H -1.128 -0.392 1.640"]}, "run_times": ["search by a learned potential (OrbMol-v2) plus a model of solvation (24 atoms): 604 s on 32 vCPUs (Intel Xeon).", "convergence of saddles, with the descents to their ends, by B3LYP-D4 in C-PCM water, in PySCF (24 atoms): 425 s on 8 vCPUs (AMD EPYC).", "relaxation of the lowest candidates by B3LYP-D4 in C-PCM water, in PySCF, 2 runs (24 atoms): 243 to 301 s each on 8 vCPUs (AMD EPYC).", "search by a learned potential (OrbMol-v2) plus a model of solvation, 7 runs (11 to 24 atoms): 48 to 825 s each on 16 vCPUs (AMD EPYC, Intel Xeon).", "vibrations by B3LYP-D4 in C-PCM water, in PySCF, 3 runs (24 atoms): 463 to 487 s each on 16 vCPUs (AMD EPYC, Intel Xeon).", "def2-TZVPD single points in PySCF, in four functionals in SMD water, and in ωB97M-V also in C-PCM and a vacuum, 8 runs (3 to 24 atoms): 14 to 550 s each on 4 vCPUs (AMD EPYC, Intel Xeon).", "relaxation of the lowest candidates by B3LYP-D4 in C-PCM water, in PySCF, 5 runs (3 to 13 atoms): 17 to 145 s each on 4 vCPUs (AMD EPYC, Intel Xeon).", "vibrations by B3LYP-D4 in C-PCM water, in PySCF, 5 runs (3 to 13 atoms): 7 to 184 s each on 4 vCPUs (AMD EPYC, Intel Xeon).", "search by a learned potential (OrbMol-v2) plus a model of solvation, 3 runs (3 to 10 atoms): 10 to 229 s each on 4 vCPUs (AMD EPYC)."]}